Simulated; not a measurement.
{"formula": "Ba2VF6", "space_group": "P2_1/c", "property": "orbital make-up of the electronic states", "method": {"name": "r²SCAN+U (U = 1 eV on V), with Löwdin's projections of the states", "program": "our DFT code", "known_error": "In our tests on eleven compounds of Cr to Ni, VASP's U, which acts on other orbitals than our DFT code's, gave the d states 1 to 9 points more of the valence edge, in one made the lowest empty state another band's, and moved the d states' centre up by up to 0.4 eV and the anion's p down by up to 0.6 in the five where those were compared, while another choice of orbitals often changes a share by 10 to 60% of itself."}, "notes": ["Our DFT code projects the states on free atoms' orbitals, made orthogonal by Löwdin's method, and our own script averages over energy, so counts and shares are approximate.", "A shell's centre is the mean energy of the middle 80% of its filled states, over all its element's atoms, and its marks are the means around their 10% and 90% points. Its count includes its share of the bonds, so a formally empty shell has one too.", "What a shell has below the lowest energy that is counted, as in the 2s bands of N, O and F, is left out, so its count can be short.", "Energies are from the valence-band top, and states are counted down to −12 eV, or −17 for Ba 5p. A shell may have gaps between its marks, so its centre is a mean and needn't be a level. Weight in a distant band can pull a mark far out, and the centre too.", "The U lowers the filled states of the shell that it acts on and raises the empty ones, so these figures depend on its size.", "The shares of the highest filled and the lowest empty state are means over any states that are degenerate with them. Those within 0.3 eV can differ, since a flatter band nearby can outweigh that state.", "The empty d shell of Ba is projected on for the shares, and not for the counts.", "The d shell of Ba is wide enough to take in part of the neighbours' states, so its weight in the filled states can be too high.", "These states are calculated without spin–orbit coupling, which would split Ba 5p.", "The remaining notes are on the crystal's structure and ground state.", "In our tests on five chlorides and bromides, the gap in r²SCAN with a U was up to 1.5 eV too narrow. We have tested no fluoride, whose gap may be several eV too narrow.", "r²SCAN+U can choose the wrong magnetic order, or give one to a crystal that really has none."], "caution": "Some of these results are doubtful; see the notes after them.", "values": {"filled_shells": {"Ba 5p": {"electrons_per_atom": 5.9, "centre_eV": -13.11, "lower_mark_eV": -13.3, "upper_mark_eV": -11.9}, "V 3d": {"electrons_per_atom": 3.4, "centre_eV": -0.93, "lower_mark_eV": -6.2, "upper_mark_eV": 0.0}, "F 2p": {"electrons_per_atom": 5.7, "centre_eV": -5.77, "lower_mark_eV": -6.6, "upper_mark_eV": -5.1}}, "shares_within_0.3_eV_of_the_valence_band_top_percent": {"V 3d": 90, "F 2p": 9, "Ba 5d": 1, "the rest": 1}, "shares_within_0.3_eV_of_the_conduction_band_bottom_percent": {"Ba 5d": 3, "V 3d": 1, "F 2p": 1, "the rest": 94}, "shares_of_the_highest_filled_state_percent": {"V 3d": 90, "F 2p": 9, "the rest": 1}, "shares_of_the_lowest_empty_state_percent": {"Ba 5d": 2, "V 3d": 1, "the rest": 97}, "other_spins_edge_below_the_valence_band_top_eV": 4.89, "other_spins_edge_above_the_conduction_band_bottom_eV": 0.14, "top_and_bottom_have_opposite_spins": false}, "structure": {"cell": {"a": 5.43, "b": 7.008, "c": 9.361, "beta": 120.17}, "sites": [["Ba", "4e", 0.2866, 0.0984, 0.7338], ["V", "2a", 0, 0, 0], ["F", "4e", 0.1573, 0.0388, 0.249], ["F", "4e", 0.1889, 0.7289, 0.0596], ["F", "4e", 0.36, 0.1458, 0.0408]], "relaxed_in": "r²SCAN+U (U = 1 eV on V)", "starting_structure": "a calculated one from the Alexandria database"}, "ground_state": {"method": "r²SCAN+U", "program": "our DFT code", "energy_above_hull_meV_per_atom": 37, "magnetic_order": "ferromagnetic", "kind_of_order_is_decided_in_this_method": false}, "notes_on_the_results": {"notes": ["The highest energy at which Ba 5p holds most of the states is −12.83 eV, and the next band begins 5.75 eV above that.", "The rest of the states lies in shells that aren't named, such as most elements' outer s, or in no orbital, as between the atoms. At the conduction-band bottom it is so large that the named shells are a poor description. Most metals' empty p shells aren't projected on, so their neighbours' counts and shares take in part of that weight.", "The remaining notes are on the crystal's structure and ground state.", "The magnetic order is undecided, since the lowest states are too close to rank with confidence.", "The gap depends on the order: in r²SCAN+U and on the same k-points, another state, with opposed spins and no net moment, has a gap that is 0.09 eV wider."]}, "run_times": {"this_property": ["Our DFT code, r²SCAN+U single point with density of states, 2 runs (18 atoms, 60 k-points, 560-point k-mesh for the density of states, spin-polarised): 66 to 72 s each on 16 vCPUs (AMD EPYC).", "Of these, the runs added for the analysis of the shells (methods run: r²SCAN+U) used 19 vCPU-minutes.", "Of these, the runs added for the analysis of the band edges (methods run: r²SCAN+U) used 18 vCPU-minutes.", "A calculation may also rest on runs that weren't added for it."]}}